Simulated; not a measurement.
{"formula": "Rb2TlCeCl6", "space_group": "P2_1/c", "property": "refractive index and optical absorption", "method": {"name": "r²SCAN+U by independent particles, moved to HSE06's gap, without excitons, local fields, phonons or spin–orbit coupling", "program": "dft", "known_error": "We have no test on magnets, and in our tests on 54 other crystals with direct gaps over 1.2 eV, it missed the refractive index measured below the gap by 3% on average."}, "notes": ["Spin–orbit coupling, which is left out, splits a partly filled f shell, and may change the gap and this spectrum markedly.", "The onsets share the error of HSE06's gap. We have no test on such magnets, and in our tests on 44 magnetic insulators of 3d metals HSE06 missed the measured gap by 0.7 eV on average.", "Coordinates of k are in the reciprocal axes of the conventional cell.", "The remaining notes are on the crystal's structure and ground state.", "In our tests on UO₂, CeO₂ and CeF₃, the gap in r²SCAN+U was about 1 to 3 eV too narrow (against the measured gaps in Chen and Kaltsoyannis, J. Phys. Chem. C 126, 11426, 2022; Lukens et al., Chemical Science, 2023; and Itoh et al., Journal of Luminescence, 2009).", "r²SCAN+U can choose the wrong magnetic order, or give one to a crystal that really has none."], "caution": "Some of these results are doubtful; see the notes after them.", "structure": {"cell": {"a": 7.696, "b": 8.279, "c": 13.132, "beta": 123.17}, "sites": [["Rb", "4e", 0.2121, 0.077, 0.7435], ["Tl", "2a", 0, 0, 0], ["Ce", "2d", 0.5, 0, 0.5], ["Cl", "4e", 0.1557, 0.1775, 0.4474], ["Cl", "4e", 0.2578, 0.7222, 0.4276], ["Cl", "4e", 0.3941, 0.0548, 0.2652]], "relaxed_in": "r²SCAN+U (U = 1 eV on Ce)", "starting_structure": "a calculated one from the Alexandria database"}, "values": {"refractive_index_at_long_wavelengths": 1.6, "electronic_permittivity": 2.57, "refractive_index_at_589_nm": 1.62, "birefringence_at_long_wavelengths": 0.008, "birefringence_at_589_nm": 0.009, "abbe_number": 52, "onset_of_direct_absorption_at_1_per_μm_eV": 6.15, "onset_above_band_gap_eV": 1.37, "onset_of_direct_absorption_at_10_per_μm_eV": 7.21, "direct_absorption_at_589_nm_per_μm": 0, "efficiency_of_an_ideal_solar_cell_0.5_μm_thick_by_direct_absorption_percent": 0.0}, "ground_state": {"method": "r²SCAN+U", "program": "dft", "energy_above_hull_meV_per_atom": 27, "magnetic_order": "ferromagnetic", "kind_of_order_is_decided_in_this_method": false}, "notes_on_the_results": {"notes": ["Every transition is moved up by 2.64 eV, which makes the least direct gap 4.78 eV, as in HSE06. That is also its band gap.", "The transition across r²SCAN+U's least direct gap, at the zone-boundary point k = (0.5, 0.5, −0.5), is forbidden or nearly so: its Kane energy 2|p|²/m is under 0.01 eV. No transition at that point up to 3.0 eV higher has a mean Kane energy of 1 eV.", "Direct absorption that is under 1 per μm, but can still matter in a thick piece, begins at the least direct gap of 4.78 eV.", "Some polarisation reaches 1 per μm at 6.10 eV, and at 6.18 eV all of them do, a spread of 0.08 eV. The first polarisation lies at 18° from c and the last along b, 90° apart.", "Up to 12 eV, the mean ε₂, smoothed by 0.1 eV, has peaks of 0.26 at 6.4 eV, 0.54 at 7.3 eV, 2.5 at 8.0 eV and 5.0 at 9.0 eV.", "The shift exceeds the gap that it corrects, so the strength of the absorption near the edge is uncertain. Where that absorption is strong, the index is uncertain too, even at long wavelengths. In a magnet one shift for all transitions is crude, and those within an ion's own shell, which colour many such crystals, are missing. With Tl, spin–orbit coupling could lower the edge by anything from almost nothing to about 1.2 eV, and no value from this spectrum is corrected for that. If p, d or f levels of Tl form a band edge, spin–orbit coupling mixes them, which can brighten a weak or forbidden transition, though not one that parity forbids, and can shrink the spread between polarisations. r²SCAN+U misplaces the f levels of Ce, so the transitions from or to them are unreliable.", "The remaining notes are on the crystal's structure and ground state.", "The magnetic order is undecided, since the lowest states are too close to rank with confidence. The spins lie 7.7 Å or more apart and hardly couple, so they would be paramagnetic at all but the lowest temperatures."]}, "run_times": {"this_property": ["HSE06 single point with band energies (20 atoms, 12 k-points, bands at 6 k-points, spin-polarised): 13 min on 32 vCPUs (Intel Xeon).", "r²SCAN+U single point with independent-particle optics, 2 runs (20 atoms, 60 k-points, spin-polarised): 2.3 min (1 k-point for the optics, 65 empty bands) and 31 min (143 empty bands, k·p interpolation between the k-points) on 16 vCPUs (Intel Xeon).", "Together these used 16 vCPU-hours."]}}